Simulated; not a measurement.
{"material": "amorphous Hf₀.₈Al₀.₂O₁.₉ on GaAs", "family": "amorphous insulators on silicon, germanium and other cubic channels", "design": {"channel": "GaAs", "host": "Hf", "guest": "Al", "share": 0.2, "nitrogen": 0}, "what": "one periodic stack of amorphous Hf₀.₈Al₀.₂O₁.₉ and GaAs(001), with two interfaces", "formula": "Al8Ga48Hf32As40O88", "method": "A stack is periodic, with two abrupt interfaces on GaAs(001), and has no native oxide, interlayer, hydrogen or fixed charge. Both of the channel's faces end in Ga. The insulator has just enough extra anions to take the electrons of the faces' cut bonds. The insulator was melted and quenched between the faces by the learned potential PET-MAD, with every mass set to 25 u, under restraints that keep the channel whole, its back bonds free of anions, the anions apart and the film unpolarised. Then r²SCAN relaxed it for up to about eight steps at one k-point, with the channel's inner planes held, and lined up the two sides by the potentials at their atoms. The insulator's edges are medians over 6 cells of the glass alone, which PET-MAD quenched and r²SCAN relaxed. They are from PBE0 with 1/ε∞ of exact exchange, in one snapshot of PET-MAD's zero-point and 300 K vibrations. The channel's edges are HSE06's at r²SCAN's lattice, with the valence edge raised as spin–orbit coupling raises r²SCAN's. The code is our DFT code, but for the channel's lattice and spin–orbit shift and the glass's ε∞, which are VASP's.", "check_against_measurements": {"summary": "This method failed its check, against internal photoemission from one group on 12 channels and photoemission from seven groups on silicon. Between channels, a change in the insulator's conduction edge over the channel's valence edge was 0.68 eV off (root mean square), where 0.5 was allowed and predicting no change gives 0.70. A change of insulator was 0.69 eV off for electrons, against 0.64, and 0.87 for holes, against 0.92. Without silica, both were about twice as far off as predicting no change. Against internal photoemission, the conduction edges of insulators other than silica lay 0.5 eV too low on silicon, on average, and 0.5 eV too high on germanium. Barriers for holes were 0.7 eV too high on average, and Al₂O₃'s and HfO₂'s on silicon 0.9 to 2.3 eV too high. Nine of the alloy channels weren't compared, SiGe among them. The channel's gap, which the barrier for electrons subtracts, is unchecked, as are the density, the permittivity and the bonds.", "properties": {}}, "caveats": ["The potential feels no long-range field, and it sets where the ions near the interface end up, and so the interface's dipole. Melting eight pairs again in r²SCAN moved their mean barriers by up to 0.7 eV, and the standard errors leave that out.", "A stack has a gap if r²SCAN gives it over 0.3 eV at its one k-point. The others are averaged in, and the mean is unsound if they are the majority.", "By our own rule, a cell is partly crystallised if its cations' strongest Bragg peak is over half a perfect crystal's. Glassy ones have 0.15 to 0.4 of it, and some lie between.", "The hybrid's gaps of these glasses can miss those of real films by about 2 eV either way. Silica's is 9.9 eV against a measured 8.9 (Afanas'ev and Stesmans, 2000)."], "this_stack": {"electron_barrier_ev": 2.089, "hole_barrier_ev": 3.07, "r2scan_gap_at_one_k_point_ev": 1.642}, "mean_of_all_stacks": {"electron_barrier_ev": 2.229, "hole_barrier_ev": 2.929, "percent_with_a_gap": 100.0}, "partly_crystallised": false, "strongest_bragg_peak_of_the_cations": 0.227, "mean_atom_of_the_channel_faces": {"bonds_to_insulator_anions": 1.875, "bonds_to_insulator_cations": 0.062, "bonds_along_the_face": 0.0, "share_with_under_four_bonds": 0.125}, "largest_force_left_ev_angstrom": 0.121, "quench_ps": 13.8, "structure_from_learned_potential": {"lattice_angstrom": [[11.336, 0.0, 0.0], [0.0, 11.336, 0.0], [0.0, 0.0, 29.848]], "sites_fractional": [["Ga", 0.0172, 0.0006, 0.4814], ["Ga", 0.2055, 0.2103, 0.4701], ["Ga", 0.0042, 0.5045, 0.4738], ["Ga", 0.2294, 0.7133, 0.477], ["Ga", 0.5361, 0.0361, 0.4758], ["Ga", 0.7346, 0.2519, 0.48], ["Ga", 0.5389, 0.5048, 0.4869], ["Ga", 0.7179, 0.7331, 0.4735], ["As", 0.1204, 0.3707, 0.4276], ["As", 0.3741, 0.1245, 0.4311], ["As", 0.1249, 0.8663, 0.4307], ["As", 0.3807, 0.6101, 0.434], ["As", 0.6265, 0.3776, 0.4283], ["As", 0.8741, 0.1215, 0.4361], ["As", 0.6223, 0.8825, 0.426], ["As", 0.8668, 0.6194, 0.428], ["Ga", 0.9926, 0.2442, 0.3815], ["Ga", 0.2487, 0.9939, 0.3815], ["Ga", 0.995, 0.7468, 0.3815], ["Ga", 0.2552, 0.4999, 0.3816], ["Ga", 0.4973, 0.2527, 0.3813], ["Ga", 0.7527, 0.9995, 0.3811], ["Ga", 0.4936, 0.7488, 0.383], ["Ga", 0.7502, 0.4975, 0.3792], ["As", 0.125, 0.125, 0.3323], ["As", 0.375, 0.375, 0.3323], ["As", 0.125, 0.625, 0.3323], ["As", 0.375, 0.875, 0.3323], ["As", 0.625, 0.125, 0.3323], ["As", 0.875, 0.375, 0.3323], ["As", 0.625, 0.625, 0.3323], ["As", 0.875, 0.875, 0.3323], ["Ga", 0.0, 0.0, 0.2849], ["Ga", 0.25, 0.25, 0.2849], ["Ga", 0.0, 0.5, 0.2849], ["Ga", 0.25, 0.75, 0.2849], ["Ga", 0.5, 0.0, 0.2849], ["Ga", 0.75, 0.25, 0.2849], ["Ga", 0.5, 0.5, 0.2849], ["Ga", 0.75, 0.75, 0.2849], ["As", 0.125, 0.375, 0.2374], ["As", 0.375, 0.125, 0.2374], ["As", 0.125, 0.875, 0.2374], ["As", 0.375, 0.625, 0.2374], ["As", 0.625, 0.375, 0.2374], ["As", 0.875, 0.125, 0.2374], ["As", 0.625, 0.875, 0.2374], ["As", 0.875, 0.625, 0.2374], ["Ga", 0.0, 0.25, 0.1899], ["Ga", 0.25, 0.0, 0.1899], ["Ga", 0.0, 0.75, 0.1899], ["Ga", 0.25, 0.5, 0.1899], ["Ga", 0.5, 0.25, 0.1899], ["Ga", 0.75, 0.0, 0.1899], ["Ga", 0.5, 0.75, 0.1899], ["Ga", 0.75, 0.5, 0.1899], ["As", 0.125, 0.125, 0.1424], ["As", 0.375, 0.375, 0.1424], ["As", 0.125, 0.625, 0.1424], ["As", 0.375, 0.875, 0.1424], ["As", 0.625, 0.125, 0.1424], ["As", 0.875, 0.375, 0.1424], ["As", 0.625, 0.625, 0.1424], ["As", 0.875, 0.875, 0.1424], ["Ga", 0.9991, 0.0007, 0.095], ["Ga", 0.2461, 0.2574, 0.0944], ["Ga", 0.9952, 0.509, 0.0934], ["Ga", 0.2468, 0.7573, 0.0948], ["Ga", 0.4887, 0.0065, 0.0955], ["Ga", 0.752, 0.2519, 0.0981], ["Ga", 0.4989, 0.5026, 0.0952], ["Ga", 0.7542, 0.7454, 0.0937], ["As", 0.1265, 0.3905, 0.0462], ["As", 0.3691, 0.1357, 0.0463], ["As", 0.1295, 0.8888, 0.0462], ["As", 0.3634, 0.6238, 0.0468], ["As", 0.6424, 0.3851, 0.0517], ["As", 0.8777, 0.1354, 0.0494], ["As", 0.6208, 0.8811, 0.0505], ["As", 0.8807, 0.6331, 0.0411], ["Ga", 0.0031, 0.2631, 0.0011], ["Ga", 0.2183, 0.0426, 0.9969], ["Ga", 0.0229, 0.7605, 0.9949], ["Ga", 0.2116, 0.5378, 0.9928], ["Ga", 0.513, 0.2615, 0.0099], ["Ga", 0.716, 0.0425, 0.0116], ["Ga", 0.5201, 0.7277, 0.011], ["Ga", 0.7926, 0.4648, 0.9979], ["O", 0.1179, 0.3836, 0.6835], ["O", 0.4892, 0.9722, 0.6115], ["O", 0.0511, 0.4488, 0.8862], ["O", 0.2035, 0.1647, 0.6336], ["O", 0.5324, 0.1419, 0.7431], ["O", 0.1701, 0.0677, 0.8399], ["Hf", 0.3109, 0.6179, 0.785], ["O", 0.3503, 0.2363, 0.8066], ["O", 0.9029, 0.7685, 0.6991], ["Hf", 0.5849, 0.7648, 0.7547], ["Al", 0.7443, 0.3211, 0.8073], ["O", 0.1529, 0.8295, 0.697], ["Al", 0.2076, 0.1737, 0.796], ["O", 0.0668, 0.925, 0.6281], ["O", 0.734, 0.4817, 0.9398], ["O", 0.4197, 0.827, 0.7311], ["Hf", 0.7476, 0.8096, 0.6635], ["O", 0.8271, 0.3654, 0.7585], ["O", 0.5119, 0.4053, 0.5374], ["O", 0.7435, 0.004, 0.9538], ["Hf", 0.4605, 0.3001, 0.7506], ["O", 0.6902, 0.6622, 0.7079], ["O", 0.5573, 0.6011, 0.8821], ["Al", 0.9743, 0.3673, 0.7846], ["O", 0.8259, 0.9801, 0.667], ["O", 0.6231, 0.9033, 0.7003], ["O", 0.2497, 0.2888, 0.8862], ["O", 0.2154, 0.5516, 0.8397], ["O", 0.7545, 0.1602, 0.7983], ["Hf", 0.5622, 0.5587, 0.6613], ["O", 0.7121, 0.4744, 0.6326], ["O", 0.2475, 0.8053, 0.7929], ["O", 0.5832, 0.4069, 0.7066], ["O", 0.8925, 0.5087, 0.6995], ["O", 0.449, 0.2434, 0.5894], ["Hf", 0.0908, 0.0492, 0.5813], ["O", 0.2841, 0.7647, 0.5306], ["O", 0.4269, 0.5984, 0.7023], ["O", 0.0859, 0.9513, 0.7617], ["O", 0.7969, 0.8235, 0.6024], ["O", 0.0968, 0.2732, 0.7748], ["Hf", 0.9819, 0.9454, 0.7048], ["O", 0.963, 0.7523, 0.7978], ["Hf", 0.8297, 0.4602, 0.5745], ["Hf", 0.0287, 0.6122, 0.8482], ["O", 0.4492, 0.4109, 0.8714], ["O", 0.9835, 0.4913, 0.6099], ["O", 0.7647, 0.7841, 0.8702], ["Al", 0.3992, 0.3961, 0.5787], ["O", 0.8829, 0.3149, 0.6511], ["Hf", 0.3856, 0.8756, 0.5605], ["O", 0.1225, 0.1189, 0.5089], ["Hf", 0.9049, 0.7807, 0.556], ["O", 0.9056, 0.3629, 0.9672], ["Hf", 0.8231, 0.1451, 0.6366], ["Hf", 0.1636, 0.7676, 0.6333], ["O", 0.9806, 0.8709, 0.9539], ["Hf", 0.7147, 0.6446, 0.9102], ["Hf", 0.7541, 0.372, 0.6951], ["Hf", 0.1593, 0.1375, 0.9062], ["O", 0.5918, 0.3387, 0.7957], ["O", 0.579, 0.7336, 0.6398], ["Hf", 0.1622, 0.2146, 0.6971], ["O", 0.7371, 0.0187, 0.873], ["Al", 0.9853, 0.431, 0.6623], ["O", 0.3287, 0.321, 0.7035], ["Hf", 0.552, 0.4995, 0.8253], ["O", 0.427, 0.4767, 0.6287], ["Hf", 0.3695, 0.1052, 0.6214], ["Hf", 0.8375, 0.8884, 0.9199], ["Hf", 0.101, 0.886, 0.8242], ["Hf", 0.8773, 0.6403, 0.7457], ["Hf", 0.2609, 0.921, 0.7362], ["O", 0.4954, 0.6625, 0.7972], ["O", 0.491, 0.9342, 0.5176], ["O", 0.4775, 0.3644, 0.9658], ["O", 0.9378, 0.9546, 0.8483], ["O", 0.1206, 0.1726, 0.9753], ["O", 0.2128, 0.5728, 0.7358], ["O", 0.25, 0.0173, 0.9378], ["O", 0.1198, 0.6039, 0.5002], ["O", 0.6101, 0.1513, 0.9827], ["O", 0.554, 0.6361, 0.9641], ["O", 0.7623, 0.7593, 0.955], ["Al", 0.3979, 0.2647, 0.8617], ["O", 0.85, 0.962, 0.755], ["O", 0.6151, 0.6374, 0.5025], ["O", 0.0181, 0.1156, 0.6936], ["O", 0.7412, 0.192, 0.6995], ["O", 0.011, 0.9343, 0.5384], ["O", 0.9884, 0.1541, 0.9001], ["O", 0.7622, 0.2422, 0.8955], ["O", 0.4911, 0.1651, 0.8874], ["O", 0.9825, 0.4402, 0.5306], ["O", 0.7405, 0.3366, 0.5355], ["O", 0.7246, 0.4465, 0.8463], ["Hf", 0.642, 0.1282, 0.9147], ["O", 0.745, 0.7003, 0.7856], ["Hf", 0.8682, 0.1275, 0.853], ["O", 0.3346, 0.7943, 0.6232], ["Hf", 0.6884, 0.0641, 0.7435], ["O", 0.1894, 0.5888, 0.6368], ["O", 0.2811, 0.0146, 0.5741], ["O", 0.2542, 0.4302, 0.5646], ["O", 0.064, 0.7106, 0.5811], ["O", 0.6414, 0.9085, 0.7878], ["Hf", 0.8067, 0.8589, 0.8109], ["Al", 0.2069, 0.4454, 0.8856], ["Al", 0.6018, 0.2559, 0.5582], ["O", 0.4062, 0.4637, 0.7844], ["O", 0.981, 0.5246, 0.789], ["O", 0.6091, 0.1627, 0.5073], ["O", 0.6847, 0.1894, 0.6027], ["O", 0.2439, 0.1045, 0.7448], ["O", 0.1094, 0.6423, 0.972], ["O", 0.2836, 0.5057, 0.9343], ["Hf", 0.1157, 0.5354, 0.5661], ["O", 0.9523, 0.1409, 0.5924], ["O", 0.9037, 0.3092, 0.8346], ["Hf", 0.4654, 0.8631, 0.6642], ["O", 0.0963, 0.7593, 0.8694], ["Hf", 0.8675, 0.4053, 0.897], ["Hf", 0.2861, 0.4963, 0.6821], ["Hf", 0.4633, 0.5034, 0.9312], ["O", 0.8316, 0.6167, 0.5533], ["O", 0.8284, 0.8244, 0.5005], ["O", 0.348, 0.0001, 0.6786], ["O", 0.8809, 0.5865, 0.8863]]}, "structure_after_r2scan": {"lattice_angstrom": [[11.336, 0.0, 0.0], [0.0, 11.336, 0.0], [0.0, 0.0, 29.848]], "sites_fractional": [["Ga", 0.0083, 0.999, 0.4771], ["Ga", 0.213, 0.2096, 0.4673], ["Ga", 0.0073, 0.5006, 0.4723], ["Ga", 0.2208, 0.7172, 0.476], ["Ga", 0.5422, 0.0197, 0.4749], ["Ga", 0.7232, 0.2521, 0.479], ["Ga", 0.5204, 0.5216, 0.4803], ["Ga", 0.7249, 0.7322, 0.4707], ["As", 0.1243, 0.3688, 0.4259], ["As", 0.3797, 0.1179, 0.4309], ["As", 0.1196, 0.8664, 0.4282], ["As", 0.3734, 0.6217, 0.4305], ["As", 0.6194, 0.3805, 0.4276], ["As", 0.8693, 0.1267, 0.4348], ["As", 0.6284, 0.8792, 0.4228], ["As", 0.8709, 0.6159, 0.4267], ["Ga", 0.9926, 0.2444, 0.381], ["Ga", 0.2489, 0.9935, 0.3814], ["Ga", 0.9941, 0.7452, 0.3802], ["Ga", 0.2543, 0.5004, 0.3805], ["Ga", 0.4975, 0.2505, 0.3811], ["Ga", 0.7545, 0.0029, 0.3798], ["Ga", 0.4944, 0.7503, 0.3813], ["Ga", 0.7489, 0.495, 0.3792], ["As", 0.125, 0.125, 0.3323], ["As", 0.375, 0.375, 0.3323], ["As", 0.125, 0.625, 0.3323], ["As", 0.375, 0.875, 0.3323], ["As", 0.625, 0.125, 0.3323], ["As", 0.875, 0.375, 0.3323], ["As", 0.625, 0.625, 0.3323], ["As", 0.875, 0.875, 0.3323], ["Ga", 0.0, 0.0, 0.2849], ["Ga", 0.25, 0.25, 0.2849], ["Ga", 0.0, 0.5, 0.2849], ["Ga", 0.25, 0.75, 0.2849], ["Ga", 0.5, 0.0, 0.2849], ["Ga", 0.75, 0.25, 0.2849], ["Ga", 0.5, 0.5, 0.2849], ["Ga", 0.75, 0.75, 0.2849], ["As", 0.125, 0.375, 0.2374], ["As", 0.375, 0.125, 0.2374], ["As", 0.125, 0.875, 0.2374], ["As", 0.375, 0.625, 0.2374], ["As", 0.625, 0.375, 0.2374], ["As", 0.875, 0.125, 0.2374], ["As", 0.625, 0.875, 0.2374], ["As", 0.875, 0.625, 0.2374], ["Ga", 0.0, 0.25, 0.1899], ["Ga", 0.25, 0.0, 0.1899], ["Ga", 0.0, 0.75, 0.1899], ["Ga", 0.25, 0.5, 0.1899], ["Ga", 0.5, 0.25, 0.1899], ["Ga", 0.75, 0.0, 0.1899], ["Ga", 0.5, 0.75, 0.1899], ["Ga", 0.75, 0.5, 0.1899], ["As", 0.125, 0.125, 0.1424], ["As", 0.375, 0.375, 0.1424], ["As", 0.125, 0.625, 0.1424], ["As", 0.375, 0.875, 0.1424], ["As", 0.625, 0.125, 0.1424], ["As", 0.875, 0.375, 0.1424], ["As", 0.625, 0.625, 0.1424], ["As", 0.875, 0.875, 0.1424], ["Ga", 0.0006, 0.9984, 0.0948], ["Ga", 0.2484, 0.254, 0.0939], ["Ga", 0.9973, 0.5061, 0.0929], ["Ga", 0.2481, 0.7551, 0.0943], ["Ga", 0.4917, 0.0024, 0.0946], ["Ga", 0.7527, 0.2506, 0.0978], ["Ga", 0.501, 0.5001, 0.0947], ["Ga", 0.7552, 0.7435, 0.0932], ["As", 0.1281, 0.385, 0.0454], ["As", 0.3685, 0.1294, 0.0449], ["As", 0.1282, 0.8836, 0.0452], ["As", 0.3638, 0.6188, 0.0456], ["As", 0.6406, 0.3794, 0.0498], ["As", 0.8776, 0.1319, 0.0491], ["As", 0.6224, 0.8765, 0.0482], ["As", 0.8798, 0.6268, 0.04], ["Ga", 0.0031, 0.2569, 0.0006], ["Ga", 0.217, 0.0359, 0.9955], ["Ga", 0.024, 0.7505, 0.994], ["Ga", 0.2142, 0.5301, 0.9915], ["Ga", 0.513, 0.2529, 0.0075], ["Ga", 0.7189, 0.0381, 0.0095], ["Ga", 0.5213, 0.7208, 0.009], ["Ga", 0.7925, 0.4559, 0.9967], ["O", 0.119, 0.3736, 0.6807], ["O", 0.4932, 0.9748, 0.6089], ["O", 0.049, 0.4375, 0.8849], ["O", 0.2107, 0.1628, 0.6313], ["O", 0.5291, 0.1331, 0.7411], ["O", 0.1719, 0.0562, 0.8386], ["Hf", 0.307, 0.6055, 0.7825], ["O", 0.3487, 0.2261, 0.8044], ["O", 0.9019, 0.7565, 0.7013], ["Hf", 0.5817, 0.7516, 0.7517], ["Al", 0.7433, 0.3114, 0.8057], ["O", 0.1468, 0.8283, 0.6916], ["Al", 0.207, 0.1607, 0.7938], ["O", 0.1039, 0.9173, 0.6127], ["O", 0.732, 0.4717, 0.9387], ["O", 0.4198, 0.818, 0.7259], ["Hf", 0.7509, 0.7952, 0.6621], ["O", 0.827, 0.3542, 0.7569], ["O", 0.4771, 0.4373, 0.5278], ["O", 0.7573, 0.0044, 0.9521], ["Hf", 0.4579, 0.2925, 0.7483], ["O", 0.6905, 0.6485, 0.7068], ["O", 0.5595, 0.5913, 0.8798], ["Al", 0.9739, 0.3548, 0.7832], ["O", 0.8374, 0.96, 0.6658], ["O", 0.6283, 0.8964, 0.6974], ["O", 0.2483, 0.2795, 0.8844], ["O", 0.2121, 0.5382, 0.8372], ["O", 0.7486, 0.1515, 0.7975], ["Hf", 0.5619, 0.545, 0.6584], ["O", 0.7149, 0.4623, 0.6296], ["O", 0.2469, 0.7925, 0.7891], ["O", 0.5824, 0.3918, 0.7018], ["O", 0.8912, 0.4992, 0.6977], ["O", 0.4708, 0.243, 0.5853], ["Hf", 0.1051, 0.0515, 0.5721], ["O", 0.2709, 0.7878, 0.5268], ["O", 0.4284, 0.5832, 0.6998], ["O", 0.0895, 0.9414, 0.7623], ["O", 0.8068, 0.808, 0.6018], ["O", 0.0952, 0.2599, 0.7724], ["Hf", 0.9765, 0.9311, 0.7099], ["O", 0.9584, 0.7395, 0.797], ["Hf", 0.8262, 0.4582, 0.571], ["Hf", 0.0252, 0.6006, 0.8471], ["O", 0.4485, 0.4013, 0.8687], ["O", 0.9783, 0.4792, 0.608], ["O", 0.7639, 0.7733, 0.8703], ["Al", 0.3996, 0.3925, 0.5733], ["O", 0.8893, 0.3003, 0.6533], ["Hf", 0.3855, 0.8821, 0.5576], ["O", 0.1224, 0.1158, 0.5022], ["Hf", 0.9113, 0.7769, 0.5529], ["O", 0.9054, 0.3548, 0.9659], ["Hf", 0.8475, 0.1265, 0.6389], ["Hf", 0.171, 0.7617, 0.628], ["O", 0.9856, 0.8581, 0.9513], ["Hf", 0.7125, 0.6366, 0.911], ["Hf", 0.7547, 0.3553, 0.6937], ["Hf", 0.1577, 0.1295, 0.9053], ["O", 0.594, 0.3351, 0.7905], ["O", 0.5816, 0.7243, 0.639], ["Hf", 0.1622, 0.2037, 0.6939], ["O", 0.7344, 0.0055, 0.8704], ["Al", 0.9845, 0.4221, 0.6611], ["O", 0.3309, 0.3084, 0.6992], ["Hf", 0.5512, 0.4904, 0.823], ["O", 0.4272, 0.4672, 0.625], ["Hf", 0.3769, 0.1095, 0.6201], ["Hf", 0.8406, 0.8794, 0.9193], ["Hf", 0.1046, 0.8757, 0.8242], ["Hf", 0.8725, 0.6251, 0.7456], ["Hf", 0.2602, 0.9103, 0.7321], ["O", 0.4906, 0.6522, 0.7942], ["O", 0.5065, 0.9111, 0.5159], ["O", 0.4779, 0.3544, 0.9625], ["O", 0.9374, 0.9407, 0.8472], ["O", 0.1195, 0.1663, 0.9737], ["O", 0.2133, 0.5637, 0.7318], ["O", 0.2474, 0.0074, 0.9362], ["O", 0.1257, 0.595, 0.4995], ["O", 0.6088, 0.1407, 0.9802], ["O", 0.5533, 0.628, 0.9619], ["O", 0.7604, 0.7549, 0.955], ["Al", 0.3958, 0.2551, 0.8598], ["O", 0.8495, 0.9569, 0.7574], ["O", 0.617, 0.6394, 0.4962], ["O", 0.0196, 0.0971, 0.6898], ["O", 0.7448, 0.1747, 0.6991], ["O", 0.0087, 0.9351, 0.5338], ["O", 0.9874, 0.1409, 0.8976], ["O", 0.7617, 0.2299, 0.8935], ["O", 0.4919, 0.1566, 0.8846], ["O", 0.9782, 0.4309, 0.5275], ["O", 0.7281, 0.3248, 0.5375], ["O", 0.7228, 0.4325, 0.8452], ["Hf", 0.6422, 0.1165, 0.9123], ["O", 0.7387, 0.6859, 0.7853], ["Hf", 0.8664, 0.1147, 0.8508], ["O", 0.3438, 0.7884, 0.618], ["Hf", 0.6827, 0.0541, 0.7438], ["O", 0.1939, 0.5782, 0.6321], ["O", 0.2987, 0.0356, 0.5667], ["O", 0.2458, 0.4063, 0.5659], ["O", 0.0645, 0.6979, 0.5785], ["O", 0.639, 0.8948, 0.7851], ["Hf", 0.8018, 0.8438, 0.8109], ["Al", 0.2046, 0.4355, 0.8839], ["Al", 0.6217, 0.2166, 0.5622], ["O", 0.4042, 0.4524, 0.7819], ["O", 0.9798, 0.5117, 0.788], ["O", 0.6147, 0.1454, 0.507], ["O", 0.7054, 0.1535, 0.6041], ["O", 0.2429, 0.0937, 0.7419], ["O", 0.1101, 0.6323, 0.9708], ["O", 0.2831, 0.4956, 0.9321], ["Hf", 0.1145, 0.5201, 0.5655], ["O", 0.9683, 0.1359, 0.5919], ["O", 0.9028, 0.2965, 0.8328], ["Hf", 0.4714, 0.8612, 0.6603], ["O", 0.0989, 0.7456, 0.8674], ["Hf", 0.865, 0.394, 0.8959], ["Hf", 0.2868, 0.4848, 0.6781], ["Hf", 0.4627, 0.4937, 0.9287], ["O", 0.8343, 0.6129, 0.5481], ["O", 0.8339, 0.8246, 0.4977], ["O", 0.3483, 0.9931, 0.6747], ["O", 0.8772, 0.5754, 0.8848]]}, "definitions": "The barrier for holes is the channel's valence edge less the insulator's, and that for electrons is the insulator's conduction edge less the channel's. By our own rule, the glass's valence edge passes over one filled level for every 20 anions, which in oxides usually puts it 0.2 to 0.7 eV under the highest, and with nitrogen can put it further. Its conduction edge passes over up to as many empty levels that are spread over fewer than ten atoms.", "run_times": ["r²SCAN and HSE06 on the channel's crystal in our DFT code (8 atoms): 46 s on 16 vCPUs (Intel Xeon).", "melt, quench and vibrations of the glass with PET-MAD, 6 runs (116 atoms): 1,861 to 2,797 s each on 4 vCPUs (AMD EPYC).", "r²SCAN relaxation of the glass in our DFT code, 6 runs (116 atoms): 190 to 754 s each on 16 vCPUs (AMD EPYC, Intel Xeon).", "levels of the glass in our DFT code, once with HSE06 and twice with dielectric-dependent PBE0, 6 runs (116 atoms): 586 to 992 s each on 16 vCPUs (AMD EPYC, Intel Xeon).", "melt and quench of the insulator on the channel with PET-MAD, 10 runs (216 atoms): 429 to 3,243 s each on 16 vCPUs (AMD EPYC, Intel Xeon).", "r²SCAN relaxation of the stack in our DFT code, 10 runs (216 atoms): 249 to 667 s each on 16 vCPUs (AMD EPYC, Intel Xeon)."]}